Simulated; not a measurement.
{"step": "CCHC* → CHC* + C*", "face": "Ni(111)", "about": "Part of a network of reactions for the thermal atomic layer deposition of Ni on itself. The slab was cut from the crystal at rev-vdW-DF2's lattice (a = 3.497 Å), and is 6.1 Å thick, with its lowest 50% of atoms held. It's a magnet in rev-vdW-DF2, with up to 0.7 μB on an atom, and the learned potentials that proposed its structures take no spin. In rev-vdW-DF2's tests of this slab with Cl, CO and an adatom, a finer k-mesh than the energies' moved an energy of adsorption by up to 0.01 eV (0.8%), a wider cell (where the site was the same) by 0.007 eV (0.4%), and more held layers by 0.01 eV (0.6%), where the percentages are of those energies' mean size. r²SCAN+rVV10 makes the clean slab a stronger magnet than rev-vdW-DF2 does (0.81 μB an atom against 0.65), and can stand apart on it: counted from CH₄ and H₂, it puts a C atom 0.48 eV higher, against at most 0.13 on the pure metals without spin.", "method": "Plane-wave PAW DFT in our DFT code. rev-vdW-DF2 made the structures and vibrations, from starts that learned potentials proposed, and r²SCAN+rVV10, optB88-vdW and RPBE are single points on those structures. optB88-vdW is close kin to rev-vdW-DF2, so their agreement shows little, and RPBE has no dispersion, so it binds large fragments too weakly. A star marks what is adsorbed. Each fragment is alone in its cell on a clean face, where a film that grows is crowded and rough. Energies are electronic, with no zero-point energy unless they say so. The slab is Ni64, with its lowest 32 atoms held, in a cell of 0.85 nm² by 22.5 Å, with a dipole correction. Its k-mesh is 2×2 shifted for structures and 3×3 shifted for energies, which are extrapolated from a Gaussian smearing of 0.2 eV. Each energy had a search for lower electronic states. rev-vdW-DF2's also tested for a magnet, and the other methods have spin only where it found one. Wavenumbers are with the slab held still, so by the reduced mass the stretch of a bond to one of its atoms is too low, by up to about half where that atom is much the lighter. Reactants and products are each at their lowest found, and apart, from runs that aren't among those timed here. Atoms count as bonded within 1.22 times the sum of their covalent radii plus 0.1 Å, and hollows of different stacking aren't told apart.", "search": "The learned potential PET-MAD began 18 scans and 40 guesses with the bonds half made, and refined the lowest, which it also tried at 24 other places. Another learned potential climbed from 32 copies of the lowest tops. DFT tried 4 of the lowest paths, and a lower one may exist. Moves between sites and conformers are taken to be faster than the step. One calculator jumped between all these structures, which is the likely cause of any warning on its trajectory's energy.", "known_errors": ["Against 15 barriers of small molecules on Ru, Rh, Ir and NiAl, derived from measurements (three are those of functionals that match molecular beams, one of them RPBE), the mean absolute error was 0.41 eV (46% of the mean size) in rev-vdW-DF2, 0.50 (55%) in r²SCAN+rVV10, 0.35 (39%) in optB88-vdW and 0.16 (18%) in RPBE. On average rev-vdW-DF2 put the 7 from the gas 0.56 eV (77%) too low, the 5 splittings on the surface 0.29 eV (31%) too low and the 3 recombinations 0.28 eV (22%) too high. In rev-vdW-DF2, 29 differences between them of over 0.2 eV (0.87 on average) were 58% off, and 86% had the right sign. So rev-vdW-DF2 missed our pass mark (0.2 eV and 25%, with differences under 50% off and 85% right in sign). RPBE met it. Trends between faces are barely tested. No measured case had a halogen, a precursor or a large ligand, or was on Mo or a silicide.", "A random 162 steps were searched again on PET-MAD alone, about three times as hard and from another seed. In rev-vdW-DF2 its top was over 0.1 eV lower (about 14% of a typical barrier) in 24, and that much higher in 11. Only 10 of the lower ones were converged saddles that lead to the products, and those were at most 0.5 eV lower.", "As a test of the program alone, VASP made r²SCAN+rVV10 single points on the same structures for 1099 steps of smaller fragments without spin. Its barriers differed from our DFT code's by a mean 0.004 eV (0.6% of their mean size), and by at most 0.03."], "outcome": "The top is a saddle that was converged on DFT's forces, with a negative curvature along its mode. DFT relaxations from its two sides gave the structures before and after it. Those could stop at 0.05 eV/Å, so either may be a shelf and no true minimum.", "top_above_the_reactants_eV": {"rev-vdW-DF2": 1.26, "r²SCAN+rVV10": 1.19, "optB88-vdW": 1.28, "RPBE": 1.33, "range": "0.14 eV, 11% of their mean size (0.09 eV without RPBE)"}, "reaction_energy_eV": {"rev-vdW-DF2": 0.23, "r²SCAN+rVV10": 0.21, "optB88-vdW": 0.25, "RPBE": 0.34, "range": "0.13 eV, 50% of their mean size (0.04 eV without RPBE)", "signs": "agree"}, "rates": {"about": "By transition-state theory, at kT/h over the highest in free energy of the top and the two sides, with no tunnelling, diffusion or count of equivalent paths. Where two fragments meet, a constant is per site, and is to be multiplied by both coverages. The adsorbate's atoms vibrate harmonically on a rigid slab, with imaginary modes and those under 50 cm⁻¹ raised to that, which understates the entropy of what is loosely bound.", "°C": [200, 300, 400], "forward": {"rev-vdW-DF2_zero_point_change_to_the_top_eV": -0.07, "rev-vdW-DF2_prefactor_over_the_top_at_300_°C_per_s": "1.3e+13", "log10_rate_constant_per_s": {"rev-vdW-DF2": [0.3, 2.6, 4.2], "r²SCAN+rVV10": [1.1, 3.3, 4.8], "optB88-vdW": [0.1, 2.5, 4.1], "RPBE": [-0.3, 2.1, 3.8], "range": [1.4, 1.2, 1.0], "range_without_RPBE": [1.0, 0.8, 0.7]}}, "backward": {"rev-vdW-DF2_zero_point_change_to_the_top_eV": -0.02, "rev-vdW-DF2_prefactor_over_the_top_at_300_°C_per_s": "8.7e+12", "log10_rate_constant_per_s": {"rev-vdW-DF2": [2.1, 4.0, 5.4], "r²SCAN+rVV10": [2.7, 4.5, 5.8], "optB88-vdW": [2.1, 4.1, 5.4], "RPBE": [2.5, 4.4, 5.7], "range": [0.6, 0.5, 0.4], "range_without_RPBE": [0.6, 0.5, 0.4]}}}, "in_rev-vdW-DF2": {"apart": {"CCHC*": "C to 3 Ni (×2); C to 1 Ni", "C*": "C to 3 Ni", "CHC*": "C to 3 Ni (×2)"}, "along_the_path": {"before": {"eV_against_the_top_on_the_structures_mesh": -1.25, "parting_C1–C2_Å": 1.43, "bonded": "C to 3 Ni (×2); C to 1 Ni"}, "top": {"eV_against_the_top_on_the_structures_mesh": 0.0, "parting_C1–C2_Å": 2.03, "bonded": "C to 3 Ni (×2); C to 2 Ni"}, "after": {"eV_against_the_top_on_the_structures_mesh": -0.81, "parting_C1–C2_Å": 2.97, "bonded": "C to 3 Ni (×3)"}}, "at_the_top": {"bonds_to_the_slab_Å": {"C1–Ni(s)": [1.76, 1.77, 1.83], "C2–Ni(s)": [2.04, 2.15], "C4–Ni(s)": [1.77, 1.96, 2.01]}, "own_bonds_Å": {"C2–H3": 1.08, "C2–C4": 1.34}, "bader_charge_e": -0.96, "bader_charges_e": {"C1": -0.49, "C2": -0.21, "H3": 0.14, "C4": -0.41}, "work_function_eV": {"clean": 5.33, "with_it": 5.04}, "d_band_centre_of_the_bonded_atoms_when_clean_eV": -1.46, "moment_of_the_cell_μB": {"clean": 41.45, "with_it": 38.92}, "largest_move_of_a_slab_atom_Å": 0.23, "wavenumbers_cm-1": "194i 248 328 384 427 475 502 552 690 906 1434 3157", "structure_Å": "C1 0.00 0.00 1.11; C2 1.38 -1.33 1.78; H3 1.52 -0.88 2.76; C4 1.35 -2.57 1.26; Ni(s) 1.27 0.64 0.06; Ni(s) -0.08 -1.60 0.22; Ni(s) -1.32 0.57 0.09; Ni(s) 2.52 -1.51 0.11; Ni(s) 1.21 -3.84 0.03"}}, "run_times": ["a search for a fragment's poses with the learned potential PET-MAD (68 atoms): 282 s on 16 vCPUs (AMD EPYC).", "a search for a step's saddles with the learned potential PET-MAD (68 atoms): 382 s on 16 vCPUs (Intel Xeon).", "rev-vdW-DF2 search for a saddle and its ends in our DFT code, with the learned potential PET-MAD choosing the steps, 2 runs (68 atoms): 986 to 1,186 s each on 16 vCPUs (AMD EPYC, Intel Xeon).", "rev-vdW-DF2 relaxation of a slab in our DFT code (64 atoms): 78 s on 16 vCPUs (AMD EPYC).", "rev-vdW-DF2 single point on a slab in our DFT code, with a search for lower electronic states, 3 runs (64 to 68 atoms): 145 to 199 s each on 16 vCPUs (AMD EPYC, Intel Xeon).", "r²SCAN+rVV10 single point on a slab in our DFT code, with a search for lower electronic states, 2 runs (64 to 68 atoms): 456 to 550 s each on 16 vCPUs (AMD EPYC, Intel Xeon).", "optB88-vdW single point on a slab in our DFT code, with a search for lower electronic states, 2 runs (64 to 68 atoms): 158 to 190 s each on 16 vCPUs (AMD EPYC).", "RPBE single point on a slab in our DFT code, with a search for lower electronic states, 2 runs (64 to 68 atoms): 128 to 316 s each on 16 vCPUs (AMD EPYC, Intel Xeon).", "searches for saddles and their ends with a learned potential, and not DFT (68 atoms): 14 s on one shared H100.", "rev-vdW-DF2 force constants of an adsorbate by finite differences in our DFT code (68 atoms): 547 s on 16 vCPUs (AMD EPYC)."]}